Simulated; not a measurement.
{"formula": "Co3NiP2", "space_group": "Pmc2_1", "property": "plasma frequency and Fermi velocity", "method": {"name": "r²SCAN", "program": "The DFT code and BoltzTraP2 26.3.1", "known_error": "In our tests on 28 metals, its plasma frequencies missed the measured ones by 13% in the median and were mostly too high, most of all in the magnets Fe and FeSn, at 1.7 and 2.6 times the measured."}, "notes": ["BoltzTraP2 interpolated the bands from 348 irreducible k-points. The sums over the Fermi surface are at 300 K, without spin–orbit coupling. The plasma frequency is Drude's, unscreened. All electrons are taken to have one mean free path λ, which isn't calculated. Correlations that make electrons heavier are left out.", "These are the figures of the magnetic order that is given, and can change much with that order.", "The remaining notes are on the crystal's structure and ground state.", "r²SCAN puts the magnetic metals Cr, Fe and Co too low in energy beside many of their compounds, so one that has been made can seem unstable, most of all where that element is among its competing phases.", "r²SCAN can give a metal moments that are too large, or that the real one lacks, and can choose the wrong order."], "values": {"plasma_frequency_eV": 0.97, "rms_fermi_velocity_1e5_m_per_s": 1.06, "resistivity_times_mean_free_path_1e-16_ohm_m2": 62.7, "lowest_plasma_frequency_eV": 0.92, "highest_plasma_frequency_eV": 1.02, "resistivity_times_mean_free_path_along_best_axis_1e-16_ohm_m2": 53.0, "resistivity_times_mean_free_path_along_worst_axis_1e-16_ohm_m2": 78.1}, "structure": {"cell": {"a": 3.436, "b": 6.49, "c": 5.7}, "sites": [["Co", "2a", 0, 0.085, 0], ["Co", "2a", 0, 0.3177, 0.3918], ["Co", "2b", 0.5, 0.1841, 0.6769], ["Ni", "2b", 0.5, 0.4084, 0.0659], ["P", "2a", 0, 0.3729, 0.7743], ["P", "2b", 0.5, 0.1258, 0.2971]], "relaxed_in": "r²SCAN", "starting_structure": "a guess, made by putting other elements into another crystal's structure, and relaxing or resizing it with learned potentials"}, "ground_state": {"method": "r²SCAN", "program": "dft", "energy_above_hull_meV_per_atom": 34, "magnetic_order": "antiferromagnetic"}, "notes_on_the_results": {"notes": ["The plasma frequency is 1.02 eV along a, 0.98 along c and 0.92 along b, with a root mean square of 0.97. On their own k-mesh, these sums have 0.34 states per eV and atom at the Fermi level.", "The resistivity times λ is 53.0 × 10⁻¹⁶ Ω m² along a, 61.7 along c and 78.1 along b, with a harmonic mean of 62.7."]}, "run_times": {"this_property": ["r²SCAN single point with band energies, 8 runs (24 atoms, 360 k-points, spin-polarised): from 56 s (bands at 60 k-points) to 2.4 min (bands at 160 k-points) on 16 vCPUs (AMD EPYC), summing to 16 min.", "BoltzTraP2, band interpolation and Boltzmann transport, 3 runs (24 atoms): from 10 s (24 bands, 60 irreducible k-points) to 10 s (24 bands, 348 irreducible k-points) on 4 vCPUs (AMD EPYC), summing to 30 s.", "Together these used 4.3 vCPU-hours."]}}